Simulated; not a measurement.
{"formula": "CaAgIrF6", "space_group": "P-31c", "property": "electric field gradients and quadrupole couplings", "method": {"name": "r²SCAN", "program": "dft", "known_error": "These runs use's own PAW data, which differ from the ground state's."}, "notes": ["The gradients are for atoms at rest. Vzz is the tensor's principal value of largest size. A coupling is the size of eQVzz/h, for the isotope's tabulated quadrupole moment Q (Stone, IAEA, INDC(NDS)-0833, 2021).", "Spin–orbit coupling is left out, which can move the gradients at and beside Ir. In our tests it moved some heavy elements' by next to nothing, and Bi's in Bi₂Se₃ by over half.", "The remaining notes are on the crystal's structure and ground state.", "r²SCAN puts Cu's and Ag's filled d levels too high, so such a compound's gap is typically 1 to 2 eV too narrow, and can close.", "With spin–orbit coupling a gap in r²SCAN is usually too narrow, so it needn't be nearer the real one than the gap without."], "structure": {"cell": {"a": 5.784, "c": 9.377}, "sites": [["Ag", "2b", 0, 0, 0], ["Ca", "2c", "1/3", "2/3", 0.25], ["Ir", "2d", "2/3", "1/3", 0.25], ["F", "12i", 0.0327, 0.3747, 0.636]], "relaxed_in": "r²SCAN", "starting_structure": "a calculated one from the Alexandria database"}, "values": {"sites": {"Ag": {"Vzz_1e21_V_per_m2": 1.73, "asymmetry": 0.0}, "Ca": {"Vzz_1e21_V_per_m2": 3.24, "asymmetry": 0.0, "isotope": "43Ca", "quadrupole_coupling_size_MHz": 3.2, "highest_NQR_line_MHz": 0.685}, "Ir": {"Vzz_1e21_V_per_m2": -4.25, "asymmetry": 0.0, "Vzz_axis": "along c", "isotope": "191Ir", "quadrupole_coupling_size_MHz": 83.9, "highest_NQR_line_MHz": 42.0}, "F": {"Vzz_1e21_V_per_m2": 14.5, "asymmetry": 0.29}}}, "ground_state": {"method": "r²SCAN", "program": "dft", "energy_above_hull_meV_per_atom": 74, "magnetic_order": "none"}, "notes_on_the_results": {"notes": ["By Löwdin's projections in the DFT code, Ir's d orbitals hold 7.16 electrons, and dxy + dx²−y² − (dxz + dyz)/2 − dz² is −0.17, with z along the axis of Vzz. These counts move charge from anions to cations, so they compare only between sites with like neighbours, and to about 0.03 electron. A positive imbalance makes Vzz more positive, but uneven p orbitals, which aren't counted, often outweigh it.", "The gradient at Ir is less sure than the known error says."]}, "run_times": {"this_property": ["r²SCAN single point with electric field gradients (18 atoms, 196 k-points): 37 s on 4 vCPUs (Intel Xeon).", "r²SCAN single point (18 atoms, 196 k-points): 16 s on 4 vCPUs (AMD EPYC).", "Together these used 3.5 vCPU-minutes."]}}